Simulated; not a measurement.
{"material": "HfNiAl", "space_group": "P-62m (189)", "method": "Plane-wave PAW DFT in our DFT code, on a perfect, fully ordered crystal, which may really be disordered, or stable only at another pressure or temperature. The main method, r²SCAN, relaxed it at 0 K within its space group, and searched its primitive cell for a lower electronic or magnetic state. Its Fermi surface is in r²SCAN, PBEsol, LAK (the meta-GGA of Lebeda, Aschebrock and Kümmel), HSE06 and r²SCAN with spin–orbit coupling, all from that structure and any moments, with no further search. Spin–orbit coupling is left out unless it's named. The interpolated bands were cut into sheets at a row of energies, for a thermal mean at 295 K, and Chambers's formula was summed over the electrons' semiclassical orbits on them, without magnetic breakdown. Except in any section on phonons, the scattering isn't calculated. Every state is assumed to have either the same mean free path λ or the same relaxation time, whose size then cancels from the weak-field Hall coefficient. The Hall tensors for assumed scattering in r²SCAN, PBEsol, LAK, HSE06 and r²SCAN with spin–orbit coupling, at 295 and 0 K, and any bands' parts of them, come instead from further runs, in which our own code summed the weak-field limit of Chambers's formula over the sheets' triangles, with no orbits. Those sheets were cut at the usual accuracy.", "definitions": "The Hall tensor R is that of E = (R B) × J, and is negative for electrons. Its mean is a third of its trace. The Hall density is 1/|eR|, from that mean, and counts the carriers only for a single round pocket. ρλ is the resistivity times an equal path, and its mean is that of the mean conductivity. The Hall mobility is the size of the mean R over the mean resistivity, so in an anisotropic metal it mixes directions. It's left out where the anisotropy is extreme, or puts it above the mobility for every choice of axes. The ballistic conductance is per area of the named plane. x lies along a, y in the plane of a and b, and z at right angles to both.", "tests": "Our tests, as shares of a Hall tensor's largest component (or of 0.5e-10 m³/C, if that is more), for assumed scattering: in the main method, finer meshes and sheets moved about 4,000 metals' tensors at 0 K by a median 0.3%, about one in 100 by over 10%, and the worst by 56%. Our own sum over the triangles stands in for the orbits where the usual sheets failed, where ρλ differs over tenfold between directions, or where the tensors at 0 and 295 K lie very far apart. In PBEsol, VASP with BoltzTraP2 repeated 131 cells of up to 8 atoms within a median 2.5% for equal paths and 5% for equal times, though a tenth were over about 20% off, and the worst 73%. The finer settings moved the mean transverse magnetoresistance at 100 T nm by a median 0.3% of itself and up to 20%, where it's over 0.001%. HSE06's k-mesh is twice as coarse as the others', and neither it nor the phonons' meshes were tested.", "lab_check": "Our Hall coefficients missed their lab check, which was fixed beforehand for equal paths. In 15 nonmagnetic compounds at room temperature, two of them silicides and none an aluminide, the main method's differed from the measured ones by a median 59%, with one sign wrong, and 5 of 14 elements' signs were wrong too. For equal times the compounds' differed by 57%, with no sign wrong. With the phonons' own scattering they differed by 39%, with no sign wrong, in the 14 that gave a value. Most of the measurements are of films or were read off figures, and three doubtful ones were left out. Other studies of three of our worst misses, which we looked for only afterwards, differ from those used by up to tenfold and lie nearer to ours, so these figures may overstate our errors up to twofold.", "series": ["Crystals in P-62m with 3 Al, 1+2 Ni and 3 X in the primitive cell: Hall coefficients"], "doubts": ["Some of these results are doubtful; see the notes after them."], "with_the_phonons'_scattering": "Its phonons weren't calculated, so its stability is unchecked too.", "Hall_coefficient_at_295_K_for_assumed_scattering_1e-10_m3_C": {"r²SCAN": {"equal_mean_free_paths": {"field along a": 2.38, "field along c": 101.0, "mean": 35.4}, "equal_relaxation_times": {"field along a": 0.521, "field along c": 69.7, "mean": 23.6}}, "PBEsol": {"equal_mean_free_paths": {"field along a": 1.94, "field along c": 85.4, "mean": 29.8}, "equal_relaxation_times": {"field along a": -0.327, "field along c": 57.3, "mean": 18.9}}, "LAK": {"equal_mean_free_paths": {"field along a": 2.42, "field along c": 107.0, "mean": 37.4}, "equal_relaxation_times": {"field along a": 1.17, "field along c": 83.3, "mean": 28.5}}, "HSE06": {"equal_mean_free_paths": {"field along a": 2.69, "field along c": 139.0, "mean": 48.2}, "equal_relaxation_times": {"field along a": -0.157, "field along c": 53.7, "mean": 17.8}}, "r²SCAN with spin–orbit coupling": {"equal_mean_free_paths": {"field along a": 1.7, "field along c": 69.3, "mean": 24.2}, "equal_relaxation_times": {"field along a": 0.492, "field along c": 41.2, "mean": 14.1}}}, "its_mean_for_equal_paths": {"sign": "All 5 methods with a value have it positive, though they share that assumption.", "range_across_methods_1e-10_m3_C": 24.0, "as_percent_of_their_mean_size": 69.0}, "from_that_mean": {"r²SCAN": {"sign": "as of holes", "Hall_density_1e22_per_cm3": 0.176, "Hall_density_per_atom": 0.0272}, "PBEsol": {"sign": "as of holes", "Hall_density_1e22_per_cm3": 0.21, "Hall_density_per_atom": 0.0324}, "LAK": {"sign": "as of holes", "Hall_density_1e22_per_cm3": 0.167, "Hall_density_per_atom": 0.0258}, "HSE06": {"sign": "as of holes", "Hall_density_1e22_per_cm3": 0.129, "Hall_density_per_atom": 0.02}, "r²SCAN with spin–orbit coupling": {"sign": "as of holes", "Hall_density_1e22_per_cm3": 0.258, "Hall_density_per_atom": 0.0398}}, "by_band_in_r²SCAN_for_equal_paths": {"about": "The bands near the Fermi level, upwards in energy, but for those with next to no part. Two that a screw axis sticks together on a face of the zone count as one.", "bands": [{"percent_of_the_conductivity": 1.8, "part_of_the_mean_Hall_coefficient_1e-10_m3_C": 10.6}, {"percent_of_the_conductivity": 7.1, "part_of_the_mean_Hall_coefficient_1e-10_m3_C": 18.0}, {"percent_of_the_conductivity": 30.6, "part_of_the_mean_Hall_coefficient_1e-10_m3_C": 5.22}, {"percent_of_the_conductivity": 29.3, "part_of_the_mean_Hall_coefficient_1e-10_m3_C": 0.072}, {"percent_of_the_conductivity": 31.2, "part_of_the_mean_Hall_coefficient_1e-10_m3_C": 1.45}]}, "magnetoresistance": {"about": "The rise of the resistivity in a field, in % and to no finer than 0.001, for equal paths. It depends only on the field times the path. A mean is over fields and currents along x, y and z. These values have no lab check.", "transverse_mean": {"r²SCAN": {"100 T nm": 1.2, "1000 T nm": 41.0}, "PBEsol": {"100 T nm": 1.2, "1000 T nm": 41.0}, "LAK": {"100 T nm": 1.2, "1000 T nm": 37.0}, "HSE06": {"100 T nm": 1.5, "1000 T nm": 52.0}, "r²SCAN with spin–orbit coupling": {"100 T nm": 1.2, "1000 T nm": 34.0}}, "longitudinal_mean": {"r²SCAN": {"100 T nm": 0.48, "1000 T nm": 12.0}, "PBEsol": {"100 T nm": 0.47, "1000 T nm": 14.0}, "LAK": {"100 T nm": 0.48, "1000 T nm": 11.0}, "HSE06": {"100 T nm": 0.57, "1000 T nm": 16.0}, "r²SCAN with spin–orbit coupling": {"100 T nm": 0.47, "1000 T nm": 13.0}}, "in_r²SCAN_at_100_T_nm": {"field along x": {"current along x": 0.72, "current along y": 2.4, "current along z": 0.17}, "field along y": {"current along x": 2.4, "current along y": 0.72, "current along z": 0.17}, "field along z": {"current along x": 1.1, "current along y": 1.1, "current along z": 0.011}}}, "Fermi_surface": {"r²SCAN": {"rho_lambda_1e-16_ohm_m2": {"along a": 104.0, "along c": 8.83, "mean": 22.7}, "mean_speed_1e5_m_s": 4.44, "ballistic_conductance_1e15_S_m2": {"(0001)": 0.595, "(10-10)": 0.118, "(11-20)": 0.117, "(10-11)": 0.523}}, "PBEsol": {"rho_lambda_1e-16_ohm_m2": {"along a": 97.3, "along c": 8.94, "mean": 22.7}, "mean_speed_1e5_m_s": 4.01, "ballistic_conductance_1e15_S_m2": {"(0001)": 0.594, "(10-10)": 0.126, "(11-20)": 0.125, "(10-11)": 0.52}}, "LAK": {"rho_lambda_1e-16_ohm_m2": {"along a": 103.0, "along c": 8.75, "mean": 22.4}, "mean_speed_1e5_m_s": 4.66, "ballistic_conductance_1e15_S_m2": {"(0001)": 0.598, "(10-10)": 0.116, "(11-20)": 0.115, "(10-11)": 0.528}}, "HSE06": {"rho_lambda_1e-16_ohm_m2": {"along a": 166.0, "along c": 8.89, "mean": 24.1}, "mean_speed_1e5_m_s": 5.81, "ballistic_conductance_1e15_S_m2": {"(0001)": 0.585, "(10-10)": 0.0908, "(11-20)": 0.0903, "(10-11)": 0.509}}, "r²SCAN with spin–orbit coupling": {"rho_lambda_1e-16_ohm_m2": {"along a": 96.4, "along c": 8.83, "mean": 22.4}, "mean_speed_1e5_m_s": 4.36, "ballistic_conductance_1e15_S_m2": {"(0001)": 0.595, "(10-10)": 0.122, "(11-20)": 0.121, "(10-11)": 0.526}}}, "at_0_K": {"Hall_coefficient_1e-10_m3_C": {"r²SCAN": {"equal_mean_free_paths": {"field along a": 3.23, "field along c": 126.0, "mean": 44.1}, "equal_relaxation_times": {"field along a": 0.449, "field along c": 74.0, "mean": 25.0}}}, "largest_change_of_a_component_with_finer_meshes_and_sheets_in_r²SCAN": {"equal_mean_free_paths": {"1e-10_m3_C": 0.84, "percent_of_the_largest_component": 0.7}, "equal_relaxation_times": {"1e-10_m3_C": 0.31, "percent_of_the_largest_component": 0.4}}}, "copper_calculated_likewise": {"Hall_coefficient_at_295_K_1e-10_m3_C": {"with_the_phonons'_scattering": {"r²SCAN": -0.399, "PBEsol": -0.389, "RPBE": -0.477}, "equal_mean_free_paths": {"r²SCAN": -0.357, "PBEsol": -0.358, "LAK": -0.35, "HSE06": -0.375}, "equal_relaxation_times": {"r²SCAN": -0.452, "PBEsol": -0.453, "LAK": -0.444, "HSE06": -0.472}}, "transverse_magnetoresistance_at_100_T_nm_percent": {"r²SCAN": 0.027, "PBEsol": 0.027, "LAK": 0.027, "HSE06": 0.028}}, "structure_in_r²SCAN": {"conventional_cell": {"lengths_A": [6.8349, 6.8349, 3.433], "angles_deg": [90.0, 90.0, 120.0]}, "primitive_vectors_A": [[6.8349, 0.0, 0.0], [-3.4174, 5.9192, 0.0], [0.0, 0.0, 3.433]], "fractional_sites": [["Hf", 0.4085, 0.0, 0.0], ["Hf", 0.0, 0.4085, 0.0], ["Hf", 0.5915, 0.5915, 0.0], ["Ni", 0.0, 0.0, 0.0], ["Ni", 0.3333, 0.6667, 0.5], ["Ni", 0.6667, 0.3333, 0.5], ["Al", 0.7504, 0.0, 0.5], ["Al", 0.0, 0.7504, 0.5], ["Al", 0.2496, 0.2496, 0.5]]}, "notes_on_the_results": {"doubts": ["In HSE06 the program warned of a possible lower state, with a gap or unpaired spins, though true metals can get that warning too. None was searched for.", "In r²SCAN its ρλ differs 12-fold between directions, so a polycrystal's Hall coefficient can lie far from this mean."]}, "run_times": ["r²SCAN relaxation of the crystal, with a search for lower electronic states, in our DFT code (9 atoms): 135 s on 32 vCPUs (AMD EPYC).", "r²SCAN Fermi sheets at 295 K, with their orbits in a magnetic field, in our DFT code (9 atoms): 287 s on 16 vCPUs (Intel Xeon).", "r²SCAN Fermi sheets at 0 K, with their orbits in a magnetic field, in our DFT code, 2 runs (9 atoms): 23 to 34 s each on 16 vCPUs (AMD EPYC, Intel Xeon).", "PBEsol Fermi sheets at 295 K, with their orbits in a magnetic field, in our DFT code (9 atoms): 115 s on 16 vCPUs (Intel Xeon).", "LAK Fermi sheets at 295 K, with their orbits in a magnetic field, in our DFT code (9 atoms): 81 s on 16 vCPUs (Intel Xeon).", "HSE06 Fermi sheets at 295 K, with their orbits in a magnetic field, in our DFT code (9 atoms): 139 s on 16 vCPUs (Intel Xeon).", "r²SCAN with spin–orbit coupling Fermi sheets at 295 K, with their orbits in a magnetic field, in our DFT code (9 atoms): 139 s on 16 vCPUs (AMD EPYC).", "r²SCAN Fermi sheets at 295 K, for the sum over their triangles, in our DFT code (9 atoms): 102 s on 16 vCPUs (Intel Xeon).", "PBEsol Fermi sheets at 295 K, for the sum over their triangles, in our DFT code (9 atoms): 106 s on 16 vCPUs (Intel Xeon).", "LAK Fermi sheets at 295 K, for the sum over their triangles, in our DFT code (9 atoms): 129 s on 16 vCPUs (Intel Xeon).", "HSE06 Fermi sheets at 295 K, for the sum over their triangles, in our DFT code (9 atoms): 265 s on 16 vCPUs (AMD EPYC).", "r²SCAN with spin–orbit coupling Fermi sheets at 295 K, for the sum over their triangles, in our DFT code (9 atoms): 515 s on 16 vCPUs (Intel Xeon).", "r²SCAN Fermi sheets at 0 K, for the sum over their triangles, in our DFT code (9 atoms): 31 s on 16 vCPUs (AMD EPYC)."]}